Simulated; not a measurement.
{"formula": "Sr3Pd2Ga4", "space_group": "C2/m", "property": "plasma frequency and Fermi velocity", "method": {"name": "r²SCAN", "program": "The DFT code and BoltzTraP2 26.3.1", "known_error": "In our tests on 28 metals, its plasma frequencies missed the measured ones by 13% in the median and were mostly too high, most of all in the magnets Fe and FeSn, at 1.7 and 2.6 times the measured."}, "notes": ["BoltzTraP2 interpolated the bands from 5440 irreducible k-points. The sums over the Fermi surface are at 300 K, without spin–orbit coupling. The plasma frequency is Drude's, unscreened. All electrons are taken to have one mean free path λ, which isn't calculated. Correlations that make electrons heavier are left out."], "structure": {"cell": {"a": 11.827, "b": 4.337, "c": 8.862, "beta": 100.45}, "sites": [["Sr", "2a", 0, 0, 0], ["Sr", "4i", 0.3282, 0, 0.3374], ["Pd", "4i", 0.3888, 0, 0.7228], ["Ga", "4i", 0.0511, 0, 0.3828], ["Ga", "4i", 0.2751, 0, 0.9404]], "relaxed_in": "r²SCAN", "starting_structure": "a calculated one from the Alexandria database"}, "values": {"plasma_frequency_eV": 4.02, "rms_fermi_velocity_1e5_m_per_s": 5.29, "resistivity_times_mean_free_path_1e-16_ohm_m2": 17.6, "lowest_plasma_frequency_eV": 2.84, "highest_plasma_frequency_eV": 4.64, "resistivity_times_mean_free_path_along_best_axis_1e-16_ohm_m2": 13.8, "resistivity_times_mean_free_path_along_worst_axis_1e-16_ohm_m2": 27.4}, "ground_state": {"method": "r²SCAN", "program": "dft", "energy_above_hull_meV_per_atom": 46, "magnetic_order": "none"}, "notes_on_the_results": {"notes": ["The plasma frequency is 4.64 eV along b, 4.34 at 18° from c and 2.84 at 18° from the normal to the bc plane, with a root mean square of 4.02. On their own k-mesh, these sums have 0.55 states per eV and atom at the Fermi level.", "The resistivity times λ is 13.8 × 10⁻¹⁶ Ω m² along b, 16.2 at 3° from c and 27.4 at 3° from the normal to the bc plane, with a harmonic mean of 17.6."]}, "run_times": {"this_property": ["r²SCAN single point with band energies, 12 runs (9 atoms, 200 k-points): from 13 s (bands at 112 k-points) to 48 s (bands at 1,813 k-points) on 16 vCPUs (AMD EPYC), summing to 5.5 min.", "BoltzTraP2, band interpolation and Boltzmann transport, 4 runs (9 atoms): from 5 s (6 bands, 112 irreducible k-points) to 24 s (7 bands, 1,990 irreducible k-points) on 4 vCPUs (AMD EPYC), summing to 42 s.", "BoltzTraP2, band interpolation and Boltzmann transport (9 atoms, 7 bands, 5,440 irreducible k-points): 72 s on 32 vCPUs (AMD EPYC).", "Together these used 2.2 vCPU-hours."]}}